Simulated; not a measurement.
{"formula": "Mn2Rh3Pt4", "space_group": "C2/m", "property": "relaxed structure and formation energy", "method": {"name": "r²SCAN", "program": "dft", "known_error": "On magnetic metals in our tests, it missed measured formation enthalpies by 0.08 eV per atom and volumes by 2% on average. Its competing phases and elements may have used any of our builds. Put on one zero, their energies agreed within 0.13 meV per atom in nine of ten, but about one magnetic run in fifty ended in another state."}, "notes": ["A learned potential took the relaxation's first steps, and DFT finished it. No distortion of lower symmetry was looked for, except any that an order of spins or orbitals brings, so the crystal may be unstable against one.", "The values with spin–orbit coupling rest on a further run, with no atom moved and the spins started along c. All the others leave it out.", "The hull is built from a list of measured and predicted phases of these elements, in the same method. Most of those were relaxed by a learned potential and then loosely by DFT, which in a few left the potential's cell as it was.", "In our tests the cohesive energies of 22 transition metals missed by 0.4 eV per atom on average, and a compound carries its elements' errors in proportion.", "The states at the Fermi level are averaged over about 0.1 eV.", "A label such as Rh1 counts that element's sites, in the structure's order.", "The formation energy is relative to antiferromagnetic δ-Mn (lower in r²SCAN than its usual form), fcc Rh and fcc Pt.", "Our list of phases has no other structure of this formula, so none was compared.", "r²SCAN can give a metal moments that are too large, or that the real one lacks, and can choose the wrong order."], "values": {"formation_energy_eV_per_atom": -0.345, "energy_above_hull_meV_per_atom": 54, "cohesive_energy_eV_per_atom": 5.4, "band_gap_eV": 0.0, "states_at_fermi_level_per_eV_per_atom": 0.97, "unenhanced_sommerfeld_coefficient_mJ_per_K2_per_mol_of_atoms": 2.29, "density_g_per_cm3": 15.26, "volume_Å3_per_atom": 14.5, "magnetic_order": "antiferromagnetic", "kind_of_order_is_decided_in_this_method": true, "net_moment_μB_per_formula_unit": 0.0, "formation_energy_with_spin_orbit_eV_per_atom": -0.338, "band_gap_with_spin_orbit_eV": 0.0, "states_at_fermi_level_with_spin_orbit_per_eV_per_atom": 0.97, "dimensions_of_bonding": 3, "is_polar": false, "nearest_neighbours_Å": {"Mn–Rh": 2.69, "Rh–Pt": 2.72, "Pt–Pt": 2.73}, "neighbours": {"Mn": "5 Rh (1 at 2.69, 2 at 2.74 and 2 at 2.76 Å) and 7 Pt (2 at 2.73 and 5 at 2.74 Å) [cuboctahedron]", "Rh1": "8 Pt (4 at 2.73 and 4 at 2.74 Å) and 4 Mn at 2.74 Å [cuboctahedron]", "Rh2": "3 Mn (1 at 2.69 and 2 at 2.76 Å), 3 Rh (2 at 2.70 and 1 at 2.73 Å) and 6 Pt at 2.72 to 2.78 Å [cuboctahedron]", "Pt1": "6 Rh at 2.72 to 2.76 Å, 3 Mn (2 at 2.73 and 1 at 2.74 Å) and 3 Pt (2 at 2.73 and 1 at 2.76 Å) [cuboctahedron]", "Pt2": "4 Pt at 2.73 Å, 4 Rh (1 at 2.73, 2 at 2.74 and 1 at 2.78 Å) and 4 Mn at 2.74 Å [cuboctahedron]"}, "shortest_distances_of_other_pairs_Å": {"Mn–Mn": 3.87}, "lowest_mixture_of_other_formulas": [{"formula": "Mn3Pt5", "space_group": "Cmmm", "share_of_atoms": 0.444, "formation_energy_eV_per_atom": -0.642, "structure_is_by_analogy": true}, {"formula": "Rh", "share_of_atoms": 0.333}, {"formula": "MnPt3", "space_group": "Pm-3m", "share_of_atoms": 0.222, "formation_energy_eV_per_atom": -0.515, "structure_is_from": "the Materials Project"}], "energy_above_that_mixture_meV_per_atom": 54}, "structure": {"cell": {"a": 8.657, "b": 3.869, "c": 8.211, "beta": 108.43}, "sites": [["Mn", "4i", 0.3337, 0, 0.7771], ["Rh", "2a", 0, 0, 0], ["Rh", "4i", 0.3336, 0, 0.4495], ["Pt", "4i", 0.0003, 0, 0.6681], ["Pt", "4i", 0.3324, 0, 0.1107]], "relaxed_in": "r²SCAN", "before_relaxation": {"source": "a calculated one from the Alexandria database", "space_group": "C2/m", "cell": {"a": 8.679, "b": 3.916, "c": 8.227, "beta": 108.43}, "sites": [["Mn", "4i", 0.3333, 0, 0.778], ["Rh", "2a", 0, 0, 0], ["Rh", "4i", 0.3342, 0, 0.4522], ["Pt", "4i", 0.0014, 0, 0.6684], ["Pt", "4i", 0.3342, 0, 0.1096]]}}, "run_times": {"relaxation_and_ground_state": ["The learned potential PET-OMat, first guess at the structure, which DFT may not use (9 atoms): 10 s on 4 vCPUs (Intel Xeon).", "r²SCAN single point (9 atoms, 72 k-points, spin-polarised): 3.1 min on 4 vCPUs (AMD EPYC).", "r²SCAN single point (9 atoms, 320 k-points, spin-polarised, light settings): 30 s on 16 vCPUs (AMD EPYC).", "r²SCAN relaxation, 2 runs (spin-polarised, 5 steps): 18 s (9 atoms, 300 k-points) and 28 s (18 atoms, 150 k-points) on 16 vCPUs (AMD EPYC).", "r²SCAN single point, 15 runs (spin-polarised): from 10 s (9 atoms, 384 k-points, light settings) to 48 s (18 atoms, 192 k-points, light settings) on 16 vCPUs, summing to 6.0 min.", "r²SCAN single point with band energies (18 atoms, 350 k-points, bands at 261 k-points, spin-polarised): 87 s on 16 vCPUs (AMD EPYC).", "r²SCAN single point with density of states (18 atoms, 72 k-points, 576-point k-mesh for the density of states, spin-polarised): 36 s on 16 vCPUs (AMD EPYC).", "r²SCAN+SOC single point with density of states (18 atoms, 72 k-points, 576-point k-mesh for the density of states): 2.5 min on 16 vCPUs (Intel Xeon).", "Together these used 3.4 vCPU-hours."]}}